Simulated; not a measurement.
{"formula": "Mg4PtZn2", "space_group": "R-3m", "property": "relaxed structure and formation energy", "method": {"name": "r²SCAN", "program": "dft", "known_error": "On alloys and other crystals with few anions or none in our tests, it missed measured formation enthalpies by 0.05 eV per atom and volumes by 1.5% on average. Its competing phases and elements may have used any of our builds. Put on one zero, their energies agreed within 0.13 meV per atom in nine of ten, but about one magnetic run in fifty ended in another state."}, "notes": ["A learned potential took the relaxation's first steps, and DFT finished it. No distortion of lower symmetry was looked for, except any that an order of spins or orbitals brings, so the crystal may be unstable against one.", "The values with spin–orbit coupling rest on a further run, with no atom moved. All the others leave it out.", "The hull is built from a list of measured and predicted phases of these elements, in the same method. Most of those were relaxed by a learned potential and then loosely by DFT, which in a few left the potential's cell as it was.", "In our tests the cohesive energies of 22 transition metals missed by 0.4 eV per atom on average, and a compound carries its elements' errors in proportion.", "The states at the Fermi level are averaged over about 0.1 eV.", "A label such as Mg1 counts that element's sites, in the structure's order.", "The formation energy is relative to hcp Mg, fcc Pt and hcp Zn.", "Our list of phases has no other structure of this formula, so none was compared."], "values": {"formation_energy_eV_per_atom": -0.316, "energy_above_hull_meV_per_atom": 109, "cohesive_energy_eV_per_atom": 2.53, "band_gap_eV": 0.0, "states_at_fermi_level_per_eV_per_atom": 0.27, "unenhanced_sommerfeld_coefficient_mJ_per_K2_per_mol_of_atoms": 0.64, "density_g_per_cm3": 5.5, "volume_Å3_per_atom": 18.25, "magnetic_order": "none", "formation_energy_with_spin_orbit_eV_per_atom": -0.307, "band_gap_with_spin_orbit_eV": 0.0, "states_at_fermi_level_with_spin_orbit_per_eV_per_atom": 0.27, "dimensions_of_bonding": 3, "is_polar": false, "nearest_neighbours_Å": {"Mg–Zn": 2.66, "Mg–Pt": 2.74}, "neighbours": {"Mg1": "1 Pt at 2.74 Å, 4 Zn (1 at 2.74 and 3 at 2.80 Å) and 6 Mg (3 at 3.14 and 3 at 3.18 Å)", "Mg2": "4 Zn (1 at 2.66 and 3 at 2.73 Å), 3 Pt at 2.77 Å and 6 Mg (3 at 3.18 and 3 at 3.19 Å)", "Pt": "8 Mg (2 at 2.74 and 6 at 2.77 Å) and 6 Zn at 3.14 Å", "Zn": "8 Mg at 2.66 to 2.80 Å and 3 Pt at 3.14 Å"}, "lowest_mixture_of_other_formulas": [{"formula": "Mg3Pt", "space_group": "P6_3cm", "share_of_atoms": 0.571, "formation_energy_eV_per_atom": -0.62, "structure_is_from": "the Materials Project"}, {"formula": "MgZn2", "space_group": "P6_3/mmc", "share_of_atoms": 0.429, "formation_energy_eV_per_atom": -0.165, "structure_is_from": "the Materials Project"}], "energy_above_that_mixture_meV_per_atom": 109}, "structure": {"cell": {"a": 4.52, "c": 21.659}, "sites": [["Mg", "6c", 0, 0, 0.1265], ["Mg", "6c", 0, 0, 0.3759], ["Pt", "3a", 0, 0, 0], ["Zn", "6c", 0, 0, 0.2531]], "relaxed_in": "r²SCAN", "before_relaxation": {"source": "a calculated one from the Alexandria database", "space_group": "R-3m", "cell": {"a": 4.559, "c": 21.903}, "sites": [["Mg", "6c", 0, 0, 0.1265], ["Mg", "6c", 0, 0, 0.3755], ["Pt", "3a", 0, 0, 0], ["Zn", "6c", 0, 0, 0.2523]]}}, "notes_on_the_results": {"notes": ["No lower state came from starting with parallel or opposed spins."]}, "run_times": {"relaxation_and_ground_state": ["The learned potential PET-MAD, first guess at the structure, which DFT may not use (7 atoms): 13 s on 4 vCPUs (AMD EPYC).", "r²SCAN single point, 7 runs: from 8 s (7 atoms, 108 k-points, spin-polarised) to 22 s (7 atoms, 864 k-points) on 4 vCPUs (Intel Xeon), summing to 1.7 min.", "r²SCAN single point, 2 runs (14 atoms, 128 k-points, spin-polarised, light settings): 6 to 14 s each on 16 vCPUs (Intel Xeon).", "r²SCAN relaxation (7 atoms, 320 k-points, 4 steps): 20 s on 4 vCPUs (Intel Xeon).", "r²SCAN relaxation (7 atoms, 864 k-points, 5 steps): 13 s on 16 vCPUs (Intel Xeon).", "r²SCAN single point with band energies (7 atoms, 392 k-points, bands at 180 k-points): 14 s on 4 vCPUs (Intel Xeon).", "r²SCAN single point with density of states (7 atoms, 196 k-points, 1,568-point k-mesh for the density of states): 5 s on 4 vCPUs (Intel Xeon).", "r²SCAN+SOC single point with density of states (7 atoms, 196 k-points, 1,568-point k-mesh for the density of states): 22 s on 16 vCPUs (Intel Xeon).", "Together these used 25 vCPU-minutes."]}}